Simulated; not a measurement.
{"formula": "AlPO4", "space_group": "P2/c", "property": "electric field gradients and quadrupole couplings", "method": {"name": "r²SCAN", "program": "dft", "known_error": "In our tests on 74 crystals, 83 quadrupole couplings of various elements lay typically 10% from the measured ones, and within 25% four times in five, though small ones can be far off."}, "notes": ["The gradients are for atoms at rest. Vzz is the tensor's principal value of largest size. A coupling is the size of eQVzz/h, for the isotope's tabulated quadrupole moment Q (Stone, IAEA, INDC(NDS)-0833, 2021). A site's number counts its element's sites in the structure's order.", "The remaining notes are on the crystal's structure and ground state.", "The gap in r²SCAN is typically 20 to 30% too narrow, by our tests."], "structure": {"cell": {"a": 10.88, "b": 4.872, "c": 8.74, "beta": 90.26}, "sites": [["Al", "2e", 0, 0.0372, 0.25], ["Al", "4g", 0.3342, 0.2446, 0.9844], ["P", "2f", 0.5, 0.4623, 0.25], ["P", "4g", 0.1668, 0.2605, 0.5154], ["O", "4g", 0.0689, 0.2374, 0.3904], ["O", "4g", 0.1145, 0.1649, 0.6683], ["O", "4g", 0.205, 0.4395, 0.0307], ["O", "4g", 0.2809, 0.0916, 0.4731], ["O", "4g", 0.3977, 0.3546, 0.8127], ["O", "4g", 0.4473, 0.2777, 0.1247]], "relaxed_in": "r²SCAN", "starting_structure": "a measured one from the Crystallography Open Database"}, "values": {"sites": {"Al1": {"Vzz_1e21_V_per_m2": 1.05, "asymmetry": 0.33, "Vzz_axis": "along b", "isotope": "27Al", "quadrupole_coupling_size_MHz": 3.73, "highest_NQR_line_MHz": 1.1}, "Al2": {"Vzz_1e21_V_per_m2": -1.02, "asymmetry": 0.21, "Vzz_axis": "at 34° to its shortest bond (to O)", "isotope": "27Al", "quadrupole_coupling_size_MHz": 3.63, "highest_NQR_line_MHz": 1.08}, "P1": {"Vzz_1e21_V_per_m2": 0.52, "asymmetry": 0.58}, "P2": {"Vzz_1e21_V_per_m2": -0.97, "asymmetry": 0.5}, "O1": {"Vzz_1e21_V_per_m2": 10.6, "asymmetry": 0.14, "isotope": "17O", "quadrupole_coupling_size_MHz": 6.57, "highest_NQR_line_MHz": 1.96}, "O2": {"Vzz_1e21_V_per_m2": 10.4, "asymmetry": 0.12, "isotope": "17O", "quadrupole_coupling_size_MHz": 6.47, "highest_NQR_line_MHz": 1.93}, "O3": {"Vzz_1e21_V_per_m2": 10.1, "asymmetry": 0.19, "isotope": "17O", "quadrupole_coupling_size_MHz": 6.25, "highest_NQR_line_MHz": 1.86}, "O4": {"Vzz_1e21_V_per_m2": 10.4, "asymmetry": 0.15, "isotope": "17O", "quadrupole_coupling_size_MHz": 6.46, "highest_NQR_line_MHz": 1.93}, "O5": {"Vzz_1e21_V_per_m2": 10.5, "asymmetry": 0.16, "isotope": "17O", "quadrupole_coupling_size_MHz": 6.51, "highest_NQR_line_MHz": 1.94}, "O6": {"Vzz_1e21_V_per_m2": 10.6, "asymmetry": 0.12, "isotope": "17O", "quadrupole_coupling_size_MHz": 6.56, "highest_NQR_line_MHz": 1.96}}}, "ground_state": {"method": "r²SCAN", "program": "dft", "energy_above_hull_meV_per_atom": 0, "magnetic_order": "none"}, "notes_on_the_results": {"notes": ["By Löwdin's projections, Al1's p orbital along the axis of Vzz holds 0.36 electrons, and the two across it 0.37 each on average; Al2's p orbital along the axis of Vzz holds 0.37 electrons, and the two across it 0.36 each on average. These counts move charge from anions to cations, so they compare only between sites with like neighbours, and to about 0.03 electron. In our tests an imbalance of under 0.2 electron followed the gradient poorly."]}, "run_times": {"this_property": ["r²SCAN single point with electric field gradients (36 atoms, 96 k-points): 11 s on 16 vCPUs (AMD EPYC).", "r²SCAN single point (36 atoms, 96 k-points): 16 s on 16 vCPUs (AMD EPYC).", "Together these used 7.2 vCPU-minutes."]}}